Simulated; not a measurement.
{"formula": "Hf7TiO16", "space_group": "P1", "property": "vacancy", "of": {"defect": "O vacancy", "site": ["O", "1a", 0.5891, 0.8594, 0.2433], "charge": 0}, "method": {"name": "r²SCAN supercell, relaxed in a fixed cell", "program": "dft", "known_error": "In 25 pure metals the vacancy's energy was 0.3 eV from the measured one on average and up to 1.1 eV off, and O's in twelve oxides 0.8 eV and up to 1.9; no alloy or metallic compound was checked, and of magnetic compounds only two oxides, whose O vacancies were 0.3 and 0.9 eV too high."}, "notes": ["It is in a supercell of 96 atoms that repeats every 10.1 Å.", "In the compound the chemical potential of O is at most its element's, and wherever it is lower, the vacancy costs less by as much.", "Only the neutral defect was calculated, though in a crystal with a gap a charged one may cost less.", "An element's sites are numbered in the order in which the structure lists them.", "The values leave out spin–orbit coupling.", "The remaining notes are on the crystal's structure and ground state.", "In a wide-gap oxide of Ti, V, Nb, Ta, Mo or W, the gap in r²SCAN is typically 0 to 15% below the measured edge of absorption, by our tests."], "structure": {"cell": {"a": 7.06, "b": 7.124, "c": 7.235, "alpha": 118.87, "beta": 119.17, "gamma": 90.49}, "sites": [["Hf", "1a", 0, 0, 0], ["Hf", "1a", 0.0075, 0.5163, 0.0634], ["Hf", "1a", 0.0269, 0.5351, 0.5632], ["Hf", "1a", 0.4781, 0.4805, 0.4979], ["Hf", "1a", 0.4913, 0.5043, 0.9958], ["Hf", "1a", 0.5164, 0.0303, 0.5565], ["Hf", "1a", 0.9709, 0.9864, 0.4948], ["Ti", "1a", 0.5167, 0.0335, 0.071], ["O", "1a", 0.0901, 0.3517, 0.2545], ["O", "1a", 0.1578, 0.5201, 0.8902], ["O", "1a", 0.1704, 0.915, 0.8098], ["O", "1a", 0.2937, 0.1664, 0.6597], ["O", "1a", 0.3516, 0.706, 0.3921], ["O", "1a", 0.3646, 0.1249, 0.3001], ["O", "1a", 0.3793, 0.6273, 0.7487], ["O", "1a", 0.4819, 0.3355, 0.1593], ["O", "1a", 0.5891, 0.8594, 0.2433], ["O", "1a", 0.6491, 0.0246, 0.9026], ["O", "1a", 0.6568, 0.4096, 0.7998], ["O", "1a", 0.8001, 0.6686, 0.6678], ["O", "1a", 0.8363, 0.2129, 0.3938], ["O", "1a", 0.8638, 0.6293, 0.3029], ["O", "1a", 0.8755, 0.1294, 0.7555], ["O", "1a", 0.9851, 0.8443, 0.1669]], "relaxed_in": "r²SCAN", "starting_structure": "an ordered model of a disordered alloy, made by putting other elements into a structure from the Materials Project or the Crystallography Open Database and relaxing it with the learned potential PET-OMat"}, "values": {"formation_energy_with_its_atom_put_in_its_element_eV": 5.93, "the_same_with_no_atom_moved_eV": 6.24, "element_as": "O₂ molecules", "change_of_net_moment_muB": 0.0}, "ground_state": {"method": "r²SCAN", "program": "dft", "energy_above_hull_meV_per_atom": 38, "magnetic_order": "none"}, "notes_on_the_results": {"notes": ["Of the sites that DFT relaxed, the cheapest is O9.", "Relaxing moves the nearest atoms: 1 Ti by 0.04 Å inwards; 3 Hf by 0.03 Å outwards on average; 1 O by 0.06 Å inwards.", "The crystal's gap in r²SCAN is 3.46 eV, and the vacancy leaves 2.0 electrons in it, about 2.7 eV above the valence band.", "A learned potential (PET-OMat) gave DFT its first guesses, and found no other low minimum by pushing the atoms around this vacancy. Also relaxed: O7, 0.11 eV higher (its largest move is O's 0.11 Å and its highest filled level lies about 2.7 eV above the valence band); O6, 0.20 eV higher (its largest move is O's 0.14 Å and its highest filled level lies about 2.5 eV above the valence band); O8, 0.20 eV higher (its largest move is Ti's 0.14 Å and its highest filled level lies about 2.9 eV above the valence band); O3, 0.20 eV higher; O13, 0.25 eV higher; O10, 0.27 eV higher; O1, 0.52 eV higher; O11, 0.58 eV higher; O14, 0.62 eV higher; O4, 0.80 eV higher; O16, 0.80 eV higher; O5, 0.83 eV higher; and 2 more. A further site was relaxed only with that potential, which can't rule out O15."]}, "run_times": {"this_property": ["The learned potential PET-OMat, relaxations of a supercell with a vacancy (95 atoms, 16 defect positions): 3.0 min on 16 vCPUs (AMD EPYC).", "r²SCAN relaxation in a fixed cell, 19 runs (8 k-points): from 71 s (96 atoms, 5 steps) to 7.6 min (95 atoms, spin-polarised, 11 steps) on 16 vCPUs, summing to 55 min.", "r²SCAN single point, 51 runs: from 31 s (24 atoms, 108 k-points) to 4.6 min (95 atoms, 8 k-points, spin-polarised) on 16 vCPUs (AMD EPYC), summing to 1.7 h.", "r²SCAN single point (24 atoms, 32 k-points): 31 s on 4 vCPUs (AMD EPYC).", "Together these used 43 vCPU-hours.", "Its runs, timed or not, include those on the perfect crystal, but not any shared ones behind its element's energy."]}}